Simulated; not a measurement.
{"formula": "YMg2Ag", "space_group": "Cmcm", "property": "Bader charges", "method": {"name": "r²SCAN, with Bader's analysis of the density", "program": "our DFT code", "known_error": "In our tests on over 100 crystals, our DFT code's and VASP's mean charges of an element differed by 0.01 e in the median, and by about 0.3 e at most, in perchlorates, where our DFT code's match a calculation with all the electrons."}, "notes": ["A Bader charge is not an oxidation state: in a salt it's usually smaller, and in an alloy it also counts how the atoms share the space.", "Our own script averages the atoms' charges, and gives any maximum of the density on a bond between two like atoms of a non-metal or metalloid to those atoms.", "Electrons between the atoms, as in an electride, count as an atom's unless the density has a maximum there."], "structure": {"cell": {"a": 4.42, "b": 10.45, "c": 8.073}, "sites": [["Y", "4c", 0, 0.0589, 0.25], ["Mg", "8f", 0, 0.3552, 0.0542], ["Ag", "4c", 0, 0.7695, 0.25]], "relaxed_in": "r²SCAN", "starting_structure": "a calculated one from the Alexandria database"}, "values": {"mean_charges_e": {"Y": 1.41, "Mg": 0.96, "Ag": -3.15}, "mean_basin_volumes_Å3": {"Y": 20.6, "Mg": 12.7, "Ag": 45.3}, "electrons_outside_the_atoms_per_formula_unit": 0.18}, "ground_state": {"method": "r²SCAN", "program": "our DFT code", "energy_above_hull_meV_per_atom": 6, "magnetic_order": "none"}, "notes_on_the_results": {"notes": ["The density has maxima away from the nuclei, whose 0.18 electrons per formula unit belong to no atom.", "The basins leave out 2% of the cell, where the density is under 0.001 electrons per bohr³ or belongs to no atom."]}, "run_times": {"this_property": ["Our DFT code, r²SCAN single point with Bader charges (8 atoms, 480 k-points): 23 s on 4 vCPUs (AMD EPYC)."]}}